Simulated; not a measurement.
{"subject": "Diffusion of one H adatom on Rh(100)", "series": ["Adatoms on Rh(100), in which the adatom changes", "H adatoms on metals' fcc (100) faces, in which the substrate's metal changes"], "substrate": "The cell has Rh₈₀ and one adatom, in 10.71 × 10.71 Å at 90°, and is 23.1 Å high. It was cut from the fcc crystal (a = 3.788 Å in r²SCAN+rVV10), with close-packed rows along x, and its lowest 32 atoms are held. The clean slab was relaxed in each semilocal method, also from one random shake, which found nothing lower by over 0.02 eV. No other reconstruction was tried, whatever the real face does.", "method": {"r²SCAN+rVV10": "Plane-wave PAW in the DFT code, with a cutoff of 510 eV (the middle of a smooth one), 3 × 3 k-points centred on Γ, Gaussian smearing of 0.15 eV extrapolated to zero, and a dipole correction. Sites and saddles were run without spin, unless a test of each found a lower magnetic state. Each site and saddle is converged to 0.03 eV/Å on DFT's own forces, and each saddle's DFT curvature along its path is negative or nearly zero, unless a doubt says otherwise. Forces had an SCF tolerance of 1e-6 eV an atom, which is looser than the default. Each energy had the default, and the program's search for lower electronic states.", "PBEsol": "Converged in the same way at its own lattice constant (-0.2%), with a cutoff of 510 eV. r²SCAN+rVV10's points didn't give its barriers, so it had a search of its own, from those paths.", "RPBE": "Converged in the same way at its own lattice constant (+1.7%), with a cutoff of 510 eV. Its points began at r²SCAN+rVV10's, and it had no search of its own for other sites or paths.", "search": "The learned potential PET-MAD-S v1.6.0, corrected to this case's 10 r²SCAN+rVV10 points, proposed the structures. From 5 unlike places it found 2 sites and traced 2 paths between sites. Exchange with the surface's atoms isn't covered. Every energy here is DFT's, but which sites a saddle joins, and the stability of each point in other directions, rest on that corrected potential.", "left_out": "The energies have no zero-point or thermal part, and no spin–orbit coupling. The cell is neutral, and the surface has no defects but those named."}, "known_errors": ["Against 87 measured barriers on flat faces, mostly of metals, r²SCAN+rVV10's median error is 26% (0.08 eV), more often too high than too low, which misses our mark of 20%. Between cases that share an adatom or a substrate and differ by over 0.1 eV, it has the right order in 169 of 186 pairs, with a mean error of 47% of the mean difference. The measurements have errors too, and those of different laboratories sometimes differ severalfold. On the 67 that all three have, the median errors are 25% in r²SCAN+rVV10, 26% in PBEsol and 19% in RPBE.", "Against 26 measured adsorption energies of metal atoms, nearly all on metals, r²SCAN+rVV10's median error is 26% (0.53 eV; always guessing the measured median gives 15%), and it binds too strongly in 21. That misses our mark of 10%.", "A harder search from other starts, begun on another potential, was made for 24 random cases of this sort. It changed none of 31 barriers by over 0.03 eV, and 2 more had a value in only one of the searches. Rearranged structures are only met by chance, and it met one over 0.1 eV below the usual search's lowest in 1 of those cases. In one its lowest site was 1.6 eV (20%) higher.", "In 15 random cases on flat metals, two more layers with a finer k-mesh and more vacuum changed barriers by a mean of 0.01 eV (2% of their mean size) and at most 0.03 eV, and adsorption energies by a mean of 0.04 eV (1% or less of their mean size) and at most 0.14 eV. In 1 case the larger cell gave no barrier. In one more the two cells' lowest sites were unlike structures, 2.8 eV apart.", "In 11 random cases on flat metals, a wider cell changed barriers by a mean of 0.01 eV (3% of their mean size) and at most 0.07 eV, and adsorption energies by a mean of 0.04 eV (1% of their mean size) and at most 0.11 eV. In one more the two cells' lowest sites were unlike structures, 1.1 eV apart."], "meanings": "An adsorption energy is from the clean slab and the free atom, and is negative where the atom binds. A barrier for hopping is the highest saddle on the lowest route that was found from the adatom's lowest site to a copy of it, less that site's energy. A structure counts as rearranged, and not as a site, if an atom of the slab has left its place, or if the adatom lies over 2 Å below where it would touch the slab from above (by covalent radii).", "doubts": ["Some of these results are doubtful; see the notes after them."], "energies_eV": {"barrier for hopping, in the easiest direction": {"r²SCAN+rVV10": 0.062, "PBEsol": 0.031, "RPBE": 0.06}, "adsorption energy": {"r²SCAN+rVV10": -2.974, "PBEsol": -3.025, "RPBE": -2.666}}, "agreement_between_methods": ["The barrier for hopping spans 0.031 eV among these 3 methods, or 61% of their mean size.", "The adsorption energy spans 0.359 eV among these 3 methods, or 12% of their mean size.", "They agree on the sign of each energy that more than one of them gives."], "rates_per_second": {"about": "At 25, 100, 250 and 400 °C, for crossing one copy of that saddle from the site that its barrier counts from, by transition-state theory with no tunnelling or recrossing. Every method takes r²SCAN+rVV10's prefactors, which treat the adatom alone, on a held slab, as a quantum harmonic oscillator. The prefactors haven't been checked against measurements, and an error of 0.1 eV in a barrier changes a rate 49-fold at 25 °C and 5.6-fold at 400 °C.", "hopping, in the easiest direction": {"prefactor": "5.9e13, 4.2e13, 3.0e13, 2.5e13 (from vibrations of 8.2, 29.3 and 39.6 THz at the site, and 17.0 and 29.1 THz across the saddle)", "note": "The barrier is under 3 kT from 25 °C in r²SCAN+rVV10, PBEsol and RPBE. The motion is then no longer by separate hops, and the rate is only a scale.", "r²SCAN+rVV10": "5.3e12, 6.1e12, 7.5e12, 8.7e12", "PBEsol": "1.8e13, 1.6e13, 1.5e13, 1.5e13", "RPBE": "5.7e12, 6.5e12, 7.8e12, 9.0e12", "fastest_over_slowest": "3.3, 2.6, 2, 1.7"}}, "routes_in_r²SCAN+rVV10": {"barrier for hopping, in the easiest direction": "Routes of this height span the whole plane. On the corrected potential one of them has 2 moves, of 1.4 and 1.4 Å, and advances by (0.0, -2.7) Å."}, "sites_and_saddles_in_r²SCAN+rVV10": {"lowest site": {"place": "a bridge", "nearest_neighbours_A": "2 Rh at 1.75", "height_over_the_clean_slab's_outermost_atom_A": 1.16, "most_displaced_atom_of_the_slab": "Rh, by 0.03 Å", "adatom's_Bader_charge_e": -0.18, "adatom's_Hirshfeld_moment_muB": 0.0, "change_in_the_work_function_eV": 0.04, "atoms_around_the_adatom_A": "H 0.00 0.00 0.00; Rh 1.34 0.00 -1.13; Rh -1.34 0.00 -1.13; Rh -1.34 -2.69 -1.16; Rh 1.35 -2.69 -1.16; Rh -1.34 2.70 -1.16; Rh 1.35 2.70 -1.16; Rh 0.00 -1.34 -2.96; Rh 0.00 1.34 -2.96; Rh -4.02 0.00 -1.16; Rh 4.02 0.00 -1.16"}, "saddle of the hop": {"energy_over_the_lowest_site_eV": 0.062, "place": "0.3 Å from a fourfold hollow", "nearest_neighbours_A": "2 Rh at 1.84", "height_over_the_clean_slab's_outermost_atom_A": 0.77, "most_displaced_atom_of_the_slab": "Rh, by 0.02 Å", "adatom's_Bader_charge_e": -0.17, "adatom's_Hirshfeld_moment_muB": 0.0, "change_in_the_work_function_eV": 0.02, "adatom's_rough_share_of_the_motion_along_the_path": 0.99, "atoms_around_the_adatom_A": "H 0.00 0.00 0.00; Rh 1.34 -1.02 -0.74; Rh -1.34 -1.02 -0.74; Rh -1.34 1.66 -0.76; Rh 1.34 1.66 -0.76; Rh 0.00 0.31 -2.60; Rh 0.00 -2.37 -2.57; Rh 2.68 0.31 -2.58; Rh -2.68 0.31 -2.58; Rh 0.00 3.00 -2.58; Rh 1.34 -3.71 -0.76; Rh -1.34 -3.71 -0.76"}}, "in_the_other_searches": {"PBEsol": {"lowest site": {"place": "a fourfold hollow", "nearest_neighbours_A": "1 Rh at 1.98, 1 Rh at 1.99, 1 Rh at 2.00, 1 Rh at 2.01", "size_of_the_adatom's_moment_muB": 0.0}, "saddle of the easiest hop": {"place": "0.5 Å from a fourfold hollow", "nearest_neighbours_A": "1 Rh at 1.79, 1 Rh at 1.80", "size_of_the_adatom's_moment_muB": 0.0}}}, "clean_surface": {"work_function_eV": {"r²SCAN+rVV10": 5.21, "PBEsol": 5.24, "RPBE": 4.9}, "top_layer's_d_band_centre_from_the_Fermi_level_eV": {"r²SCAN+rVV10": {"Rh": -1.83}}}, "free_atom": {"moment_muB": {"r²SCAN+rVV10": 1.0, "PBEsol": 1.0, "RPBE": 1.0}}, "notes_on_the_results": {"doubts": ["For the lowest site, saddle of the hop and clean slab, the program warned in r²SCAN+rVV10 that it couldn't rule out a lower magnetic state."]}, "run_times": ["r²SCAN+rVV10 relaxation of a bulk metal in the DFT code (1 atoms): 9 s on 8 vCPUs (AMD EPYC).", "r²SCAN+rVV10 relaxation of a clean slab (80 atoms): 1,579 s on 16 vCPUs (AMD EPYC).", "search for sites and paths on the learned potential PET-MAD-S v1.6.0 (81 atoms): 63 s on 8 vCPUs (Intel Xeon).", "r²SCAN+rVV10 single points that steer the search in the DFT code, 3 runs (81 atoms): 9 to 18 s each on one H100.", "search for sites and paths on the learned potential PET-MAD-S v1.6.0, corrected to the DFT points so far, 5 runs (81 atoms): 95 to 306 s each on 8 vCPUs (AMD EPYC, Intel Xeon).", "r²SCAN+rVV10 points that settle a minimum, and its search for lower states, in the DFT code, 2 runs (81 atoms): 145 to 146 s each on one H100.", "r²SCAN+rVV10 points that settle a saddle, and its search for lower states, in the DFT code (81 atoms): 153 s on one H100.", "r²SCAN+rVV10 single point of a clean slab, with the search for lower states, in the DFT code (80 atoms): 3,052 s on 16 vCPUs (Intel Xeon).", "r²SCAN+rVV10 states of a free atom in the DFT code (1 atoms): 43 s on 8 vCPUs (AMD EPYC).", "r²SCAN+rVV10 single points for the adatom's vibrations in the DFT code, 2 runs (81 atoms): 24 s each on one H100.", "PBEsol relaxation of a bulk metal in the DFT code (1 atoms): 8 s on 8 vCPUs (AMD EPYC).", "PBEsol relaxation of a clean slab, 2 runs (80 atoms): 23 to 301 s each on 16 vCPUs (AMD EPYC).", "PBEsol single point of a clean slab, with the search for lower states, in the DFT code (80 atoms): 346 s on 16 vCPUs (AMD EPYC).", "PBEsol states of a free atom in the DFT code (1 atoms): 8 s on 8 vCPUs (AMD EPYC).", "PBEsol points that settle a minimum, and its search for lower states, in the DFT code, 2 runs (81 atoms): 31 to 32 s each on one H100.", "PBEsol points that settle a saddle, and its search for lower states, in the DFT code (81 atoms): 65 s on one H100.", "PBEsol single points that steer the search in the DFT code (81 atoms): 12 s on one H100.", "RPBE relaxation of a bulk metal in the DFT code (1 atoms): 8 s on 8 vCPUs (AMD EPYC).", "RPBE relaxation of a clean slab, 2 runs (80 atoms): 21 to 274 s each on 16 vCPUs (AMD EPYC).", "RPBE single point of a clean slab, with the search for lower states, in the DFT code (80 atoms): 524 s on 16 vCPUs (AMD EPYC).", "RPBE states of a free atom in the DFT code (1 atoms): 10 s on 8 vCPUs (AMD EPYC).", "RPBE points that settle a minimum, and its search for lower states, in the DFT code, 2 runs (81 atoms): 33 s each on one H100.", "RPBE points that settle a saddle, and its search for lower states, in the DFT code (81 atoms): 40 s on one H100."]}